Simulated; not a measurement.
{"formula": "YAu3Al7", "space_group": "R-3c", "property": "Mössbauer parameters", "of": {"nucleus": "197Au"}, "method": {"name": "r²SCAN", "program": "dft", "known_error": "Those of linear gold(I) were 11 to 38% too small, and those of square-planar gold(III) up to 1.9 mm/s off, most of all where the measured one is near zero."}, "notes": ["Spin–orbit coupling is left out, which can move the gradients at and beside Au. In our tests it moved some heavy elements' by next to nothing, and Bi's in Bi₂Se₃ by over half.", "Where the asymmetry is near 1, the signs and Vzz's axis say little.", "The line was fitted to shifts from −1.47 to +2.45 mm/s, so one outside that range may be further off."], "values": {"sites": {"Au": {"isomer_shift_mm_per_s": null, "quadrupole_splitting_mm_per_s": -0.71, "Vzz_1e21_V_per_m2": -6.07, "asymmetry": 0.83, "Vzz_axis": "along c"}}}, "structure": {"cell": {"a": 8.054, "c": 20.966}, "sites": [["Y", "6b", 0, 0, 0], ["Au", "18e", 0.3251, 0, 0.25], ["Al", "6a", 0, 0, 0.25], ["Al", "36f", 0.0099, 0.2049, 0.1372]], "relaxed_in": "r²SCAN", "starting_structure": "a calculated one from the Alexandria database"}, "ground_state": {"method": "r²SCAN", "program": "dft", "energy_above_hull_meV_per_atom": 0, "magnetic_order": "none"}, "notes_on_the_results": {"notes": ["The parameters are for atoms at rest. Velocities are for the γ ray of 77.3 keV. The splitting has the sign of eQVzz, for the ground level's tabulated quadrupole moment Q of +547 mb (Stone, IAEA, INDC(NDS)-0833, 2021).", "At Au the isomer shift comes out as +4.67 mm/s.", "At Au, a coarser mesh of k-points changes the quadrupole splitting by 0.05 mm/s.", "By Löwdin's projections in the DFT code, Au's d orbitals hold 9.49 electrons, and dxy + dx²−y² − (dxz + dyz)/2 − dz² is +0.01, with z along the axis of Vzz. These counts move charge from anions to cations, so they compare only between sites with like neighbours, and to about 0.03 electron. A positive imbalance makes Vzz more positive, but uneven p orbitals, which aren't counted, often outweigh it.", "The isomer shift is against a source in Pt, from the density at the nucleus by a straight line that is fitted to the measured shifts of 12 sites. It misses those by nearly a fifth of their range, so the shift isn't given as a value."]}, "run_times": {"this_property": ["r²SCAN single point with electric field gradients (22 atoms, 8×8×8 k-mesh): 80 s on 4 vCPUs (Intel Xeon).", "r²SCAN single point with electric field gradients on a coarser k-mesh as a check (22 atoms, 6×6×6 k-mesh): 52 s on 4 vCPUs (Intel Xeon).", "r²SCAN single point (22 atoms, 6×6×6 k-mesh): 16 s on 16 vCPUs (AMD EPYC).", "Together these used 13 vCPU-minutes."]}}